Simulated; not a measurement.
{"formula": "SbS2", "space_group": "C2/m", "property": "band gap under pressure", "method": {"name": "r²SCAN+rVV10, from cells of slightly less and more volume with the shape and atoms relaxed, at 0 K", "program": "dft", "known_error": "In our tests of r²SCAN on nine mostly stiff crystals without moments, the gap's dE/d ln V was on average 1.0 eV from the measured one and its dE/dP 7 meV per GPa, though a soft crystal's error per GPa can be many times that."}, "notes": ["Its molecules, chains or layers are only weakly bound to one another, so the modulus, and any slope per GPa, is rough.", "The slopes leave out spin–orbit coupling, which can change them.", "The remaining notes are on the crystal's structure and ground state.", "Without spin–orbit coupling, a narrow gap in r²SCAN+rVV10 of a compound of Sb, Te, Hg or Tl can be too wide as well as too narrow."], "values": {"gap_slope_with_pressure_meV_per_GPa": -118, "gap_slope_with_log_volume_eV": 3.82, "least_direct_gap_slope_with_log_volume_eV": 3.8, "hydrostatic_bulk_modulus_GPa": 32.3}, "structure": {"cell": {"a": 13.69, "b": 3.926, "c": 5.507, "beta": 109.3}, "sites": [["Sb", "4i", 0.1413, 0, 0.2554], ["S", "4i", 0.2185, 0, 0.7258], ["S", "4i", 0.4944, 0, 0.6824]], "relaxed_in": "r²SCAN+rVV10", "starting_structure": "a calculated one from the Alexandria database"}, "ground_state": {"method": "r²SCAN+rVV10", "program": "dft", "energy_above_hull_meV_per_atom": 27, "band_gap_eV": 0.91, "band_gap_with_spin_orbit_eV": 0.9, "magnetic_order": "none"}, "notes_on_the_results": {"notes": ["With 2% less and more volume (steps of 0.02 in ln V), and the shape and atoms relaxed, the pressure changes by +0.70 and −0.60 GPa, which is a bulk modulus of 32.3 GPa. Each 1% of volume changes a by 0.31%, b by 0.19% and c by 0.40%, and the angles too.", "The r²SCAN+rVV10 gap changes by −79 meV when squeezed and by +73 meV when stretched, so dE/d ln V is 3.82 eV and dE/dP is −118.3 meV per GPa.", "The gap stays direct, so the least direct gap has nearly the same slope.", "The remaining notes are on the crystal's structure and ground state.", "Another structure of this formula, one built by analogy with a form of BiS₂, in space group C2/m too but with its atoms arranged differently, lies 20 meV per atom below the crystal."]}, "run_times": {"this_property": ["r²SCAN+rVV10 relaxation in a fixed cell, 7 runs (6 atoms, 315 k-points): from 5 s (1 step) to 13 s (7 steps) on 16 vCPUs (AMD EPYC), summing to 63 s.", "r²SCAN+rVV10 single point with band energies, 3 runs (6 atoms, bands at 66 k-points): from 6 s (72 k-points) to 7 s (64 k-points) on 4 vCPUs (AMD EPYC), summing to 20 s.", "Together these used 18 vCPU-minutes."]}}